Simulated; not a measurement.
{"material": "amorphous SiO₂/largely crystalline HfO₂ with an oxide layer of 75% Nb and 25% Li", "family": "dipole layers between amorphous silica and largely crystalline hafnia", "design": {"dopant": "Li", "codopant": "Nb", "share": 75}, "added_cations_1e14_per_cm2": {"Li": 1.81, "Nb": 5.44}, "method": "Learned potentials made this structure. NEP89 quenched the two films, and PET-MAD relaxed them, and then, with every mass set to 25 u, melted the middle of the stack at 5000 K, held it at 3200 K for 4.5 ps, cooled it to 1400 K in 9 ps and then to 100 K, and relaxed it. r²SCAN at 500 eV (PAW, Γ point, dipole correction) then relaxed it for up to 12 steps, towards 0.12 eV/Å. Atoms tagged 0 stayed where the potentials put them, and those tagged 2 moved as one body. The undoped stacks' and crystalline oxides' values were calculated beforehand in the DFT code, with the same PAW files. A threshold shift is the vacuum step of a blank, which is the same stack with a layer of HfO₂, less this stack's.", "check_against_measurements": "This method missed its check: for six elements, differences between mean shifts were 0.32 V off, where 0.25 was allowed and predicting no change gives 0.44. That supports a large change's direction, and not its size. The other quantities are unchecked. No measured shift was compared for Li. No measured shift was compared for Nb.", "limits": "There is no silicon channel, gate metal or fixed charge, and the layer was put at the interface by hand. The potentials have no explicit long-range electrostatics. PET-MAD's energies favour large dipoles more than r²SCAN's do, so it probably exaggerates differences between layers. The slab's free faces can set its gap. The melt's height is fixed by an assumed volume for each oxide, which the added thickness mostly repeats.", "note": "This is one small glass. Its step scatters from glass to glass by 0.6 to 1.2 V, depending on the layer, so only the mean of many is a prediction. A state's shares are as the DFT code divides it among the atoms, and another division would give other shares.", "zero_of_the_shifts": "The blank only adds HfO₂ to HfO₂, which should shift nothing, yet its vacuum step lies 0.26 ± 0.05 V from that of the stack with no layer, for an unknown cause. So the zero of these shifts is unsure by about that much, and those from the blank were mostly more negative than the measured ones.", "threshold_shift_of_all_cells_V": {"mean": -0.38, "standard_error": 0.066, "cells": 128, "mean_from_the_stack_with_no_layer": -0.116}, "r2SCAN": {"vacuum_step_hafnia_less_silica_eV": -0.285, "slab_gap_eV": 2.869, "highest_filled_state_shares": {"O": 0.96, "Si": 0.0, "Hf": 0.04, "Nb": 0.0, "Li": 0.0}, "lowest_empty_state_shares": {"O": 0.33, "Si": 0.01, "Hf": 0.03, "Nb": 0.63, "Li": 0.0}, "threshold_shift_V": -1.36, "largest_force_left_eV_per_angstrom": 0.064, "dopants": {"Li": {"effective_coordination_number": 4.15, "oxygen_bond_angstrom": 2.074, "share_of_its_oxygens_on_Si": 0.4, "share_of_its_oxygens_on_Hf": 0.8}, "Nb": {"effective_coordination_number": 4.96, "oxygen_bond_angstrom": 1.932, "share_of_its_oxygens_on_Si": 0.17, "share_of_its_oxygens_on_Hf": 0.58}}, "Si_O_Si_bridges": 45, "oxygens_on_one_Si": 6, "O_O_bonds": 0}, "structure_from_the_learned_potentials": {"cell_angstrom": [10.5, 10.5, 29.0], "elements": "O Si Si O O Si Si O O Si O O Si O O O O O Si O O O O O O O O O Si O O Si O O O Si Si O O O Si O O O Si O O Si O O Si Si Si O Si O O O O Si O O Si Si Si O Si Si O O O O O O Hf O Hf Hf O O O O Hf Hf O Hf O O O O O O Hf Hf O O Hf Hf O O Hf O O Hf Hf O O O O Hf Hf O O Hf O O Hf O O O O O Hf O O Hf O Hf O Hf O O O O Hf O O O Hf O O O O Hf Nb O Nb O O Nb O O O O Li O Nb Li O O O Nb Nb O O O O O", "tags": "011101000001011010001111010101010000000011110111101000111001010111011001112211222121221112221211221122122221111211211122121212111222221211221121111111111111111111111111", "positions_angstrom": [[0.079, 10.281, 7.557], [8.748, 3.923, 12.653], [7.131, 5.65, 10.609], [0.695, 3.478, 9.681], [1.404, 2.57, 7.353], [6.927, 3.194, 9.004], [5.028, 10.358, 6.921], [2.867, 2.865, 5.243], [10.083, 4.404, 7.576], [9.795, 4.608, 5.965], [2.537, 8.238, 8.325], [8.44, 3.063, 9.546], [1.362, 2.436, 5.731], [9.195, 8.389, 11.48], [4.7, 0.03, 10.922], [9.0, 10.304, 5.398], [7.799, 6.894, 9.835], [5.268, 10.115, 8.5], [1.043, 3.939, 8.153], [8.203, 4.44, 5.614], [8.697, 9.16, 8.999], [5.8, 6.129, 11.399], [7.539, 5.961, 15.949], [0.646, 9.177, 9.903], [4.459, 1.349, 6.617], [4.386, 8.916, 17.754], [0.972, 0.906, 5.341], [4.644, 7.996, 9.929], [0.024, 10.211, 5.919], [1.242, 5.716, 12.727], [4.045, 9.175, 6.388], [4.879, 1.624, 10.941], [6.815, 3.069, 7.397], [0.403, 8.743, 5.398], [2.076, 5.134, 7.758], [9.358, 0.05, 8.609], [3.682, 5.298, 7.98], [0.218, 3.483, 5.204], [10.279, 6.094, 5.515], [7.656, 1.917, 5.278], [4.437, 6.576, 10.666], [1.246, 8.315, 12.242], [8.201, 5.069, 11.641], [3.318, 2.147, 11.051], [0.621, 7.326, 6.138], [3.93, 5.478, 9.574], [5.131, 2.053, 12.553], [5.354, 9.432, 9.96], [6.796, 9.22, 10.65], [2.228, 7.192, 5.927], [0.128, 9.178, 11.469], [4.264, 2.882, 6.089], [7.805, 0.562, 6.143], [8.265, 0.832, 7.688], [9.844, 2.637, 10.188], [5.898, 2.204, 9.829], [6.569, 4.699, 9.433], [6.435, 10.212, 6.139], [4.238, 3.925, 7.346], [1.711, 6.861, 11.726], [4.31, 6.599, 7.226], [1.246, 6.704, 10.148], [3.308, 7.849, 6.936], [3.459, 2.334, 12.708], [1.112, 7.887, 8.998], [9.894, 1.065, 9.776], [7.058, 3.302, 5.826], [8.118, 8.394, 10.283], [3.338, 6.758, 11.827], [5.545, 3.432, 5.209], [0.199, 7.421, 7.723], [9.941, 3.14, 11.751], [9.768, 7.396, 20.177], [2.039, 7.649, 16.49], [4.192, 3.74, 22.27], [0.31, 3.743, 23.744], [3.258, 10.291, 18.57], [9.848, 5.578, 19.392], [5.608, 5.495, 21.787], [3.078, 5.49, 21.982], [2.752, 0.239, 23.792], [2.236, 8.463, 19.132], [6.856, 1.989, 23.37], [5.536, 5.341, 19.573], [8.33, 5.49, 21.982], [6.857, 8.989, 23.37], [10.258, 9.135, 17.846], [0.512, 9.586, 14.506], [7.507, 5.973, 19.3], [8.002, 7.238, 23.794], [5.561, 3.743, 23.742], [5.605, 1.993, 21.785], [2.629, 5.229, 14.291], [1.607, 8.988, 23.372], [2.783, 1.387, 13.792], [1.747, 3.155, 19.024], [1.607, 5.489, 23.372], [4.194, 7.24, 22.271], [4.331, 0.462, 20.093], [10.01, 7.427, 15.343], [1.607, 1.989, 23.37], [0.311, 0.243, 23.744], [2.185, 10.361, 16.616], [9.444, 3.74, 22.27], [9.443, 7.242, 22.27], [0.31, 7.244, 23.746], [0.356, 1.994, 21.786], [7.545, 8.788, 17.71], [9.464, 0.08, 20.022], [3.437, 7.252, 18.046], [5.085, 4.792, 16.332], [3.079, 8.989, 21.982], [3.484, 5.168, 17.716], [5.311, 2.064, 19.234], [8.002, 0.239, 23.793], [1.178, 5.67, 18.719], [8.491, 0.059, 18.166], [5.826, 3.825, 18.098], [2.752, 7.237, 23.795], [3.078, 1.992, 21.981], [4.162, 6.094, 15.091], [8.329, 8.991, 21.982], [3.146, 1.526, 15.779], [2.753, 3.739, 23.796], [1.503, 0.352, 19.563], [9.442, 0.241, 22.269], [1.262, 2.367, 16.374], [1.738, 4.212, 17.293], [4.406, 3.76, 20.192], [4.192, 0.241, 22.269], [5.56, 0.244, 23.743], [0.358, 5.494, 21.788], [8.329, 1.991, 21.98], [5.56, 7.243, 23.746], [0.46, 9.04, 19.746], [0.357, 8.993, 21.786], [10.158, 2.027, 14.31], [5.122, 1.235, 15.205], [6.857, 5.489, 23.372], [5.607, 8.993, 21.787], [4.189, 6.765, 19.943], [9.641, 3.717, 20.15], [8.003, 3.739, 23.795], [0.352, 2.023, 19.711], [9.542, 5.725, 15.631], [9.922, 4.148, 16.986], [0.813, 8.965, 16.233], [10.322, 0.074, 12.193], [7.646, 2.812, 12.906], [6.574, 2.118, 14.439], [3.32, 3.662, 15.728], [9.343, 6.474, 17.599], [4.003, 1.558, 17.737], [9.65, 1.784, 18.103], [1.322, 4.012, 11.726], [7.761, 0.343, 13.954], [9.589, 0.318, 13.985], [2.505, 4.854, 19.993], [5.566, 6.46, 17.655], [7.91, 2.468, 15.79], [2.99, 3.842, 12.914], [7.471, 6.963, 17.616], [9.772, 2.336, 16.24], [6.933, 1.082, 18.702], [1.094, 5.251, 15.551], [9.262, 4.695, 14.002], [9.407, 0.319, 16.13], [5.89, 3.791, 14.795]]}, "structure_after_r2SCAN": {"cell_angstrom": [10.5, 10.5, 29.0], "elements": "O Si Si O O Si Si O O Si O O Si O O O O O Si O O O O O O O O O Si O O Si O O O Si Si O O O Si O O O Si O O Si O O Si Si Si O Si O O O O Si O O Si Si Si O Si Si O O O O O O Hf O Hf Hf O O O O Hf Hf O Hf O O O O O O Hf Hf O O Hf Hf O O Hf O O Hf Hf O O O O Hf Hf O O Hf O O Hf O O O O O Hf O O Hf O Hf O Hf O O O O Hf O O O Hf O O O O Hf Nb O Nb O O Nb O O O O Li O Nb Li O O O Nb Nb O O O O O", "tags": "011101000001011010001111010101010000000011110111101000111001010111011001112211222121221112221211221122122221111211211122121212111222221211221121111111111111111111111111", "positions_angstrom": [[0.079, 10.281, 7.557], [8.587, 3.842, 12.59], [7.069, 5.645, 10.575], [0.646, 3.5, 9.678], [1.404, 2.57, 7.353], [6.868, 3.181, 9.005], [5.028, 10.358, 6.921], [2.867, 2.865, 5.243], [10.083, 4.404, 7.576], [9.795, 4.608, 5.965], [2.537, 8.238, 8.325], [8.375, 3.032, 9.542], [1.362, 2.436, 5.731], [9.201, 8.268, 11.408], [4.679, 0.019, 10.92], [9.0, 10.304, 5.398], [7.72, 6.879, 9.766], [5.268, 10.115, 8.5], [1.043, 3.939, 8.153], [8.203, 4.44, 5.614], [8.674, 9.162, 8.978], [5.758, 6.127, 11.391], [7.322, 5.806, 15.84], [0.609, 9.197, 9.871], [4.459, 1.349, 6.617], [4.118, 8.698, 17.61], [0.972, 0.906, 5.341], [4.608, 8.005, 9.938], [0.024, 10.211, 5.919], [1.119, 5.788, 12.722], [4.045, 9.175, 6.388], [4.762, 1.619, 10.882], [6.815, 3.069, 7.397], [0.403, 8.743, 5.398], [2.076, 5.134, 7.758], [9.358, 0.05, 8.609], [3.682, 5.298, 7.98], [0.218, 3.483, 5.204], [10.279, 6.094, 5.515], [7.656, 1.917, 5.278], [4.394, 6.584, 10.671], [1.262, 8.385, 12.198], [8.14, 5.046, 11.588], [3.18, 2.079, 10.915], [0.621, 7.326, 6.138], [3.904, 5.485, 9.571], [4.922, 2.08, 12.484], [5.343, 9.427, 9.964], [6.79, 9.201, 10.641], [2.228, 7.192, 5.927], [0.077, 9.168, 11.438], [4.264, 2.882, 6.089], [7.805, 0.562, 6.143], [8.265, 0.832, 7.688], [9.796, 2.639, 10.166], [5.804, 2.198, 9.789], [6.502, 4.686, 9.408], [6.435, 10.212, 6.139], [4.238, 3.925, 7.346], [1.676, 6.903, 11.73], [4.31, 6.599, 7.226], [1.223, 6.729, 10.147], [3.308, 7.849, 6.936], [3.225, 2.279, 12.58], [1.104, 7.904, 8.996], [9.899, 1.081, 9.744], [7.058, 3.302, 5.826], [8.095, 8.358, 10.24], [3.29, 6.743, 11.825], [5.545, 3.432, 5.209], [0.199, 7.421, 7.723], [9.843, 3.115, 11.731], [9.507, 7.101, 20.043], [1.802, 7.454, 16.31], [3.929, 3.442, 22.14], [0.048, 3.445, 23.614], [2.966, 10.062, 18.435], [9.531, 5.279, 19.255], [5.345, 5.197, 21.657], [2.815, 5.192, 21.852], [2.489, -0.06, 23.663], [1.948, 8.203, 18.966], [6.593, 1.691, 23.24], [5.253, 5.09, 19.459], [8.066, 5.192, 21.852], [6.594, 8.69, 23.24], [10.003, 8.939, 17.683], [0.203, 9.417, 14.384], [7.247, 5.699, 19.158], [7.738, 6.94, 23.664], [5.298, 3.445, 23.612], [5.342, 1.695, 21.655], [2.38, 5.096, 14.291], [1.344, 8.689, 23.242], [2.573, 1.287, 13.637], [1.509, 2.893, 18.962], [1.344, 5.191, 23.243], [3.931, 6.942, 22.141], [4.074, 0.19, 19.939], [9.782, 7.259, 15.24], [1.344, 1.691, 23.24], [0.048, -0.056, 23.614], [1.935, 10.175, 16.452], [9.181, 3.442, 22.14], [9.18, 6.943, 22.14], [0.047, 6.946, 23.616], [0.093, 1.696, 21.657], [7.266, 8.572, 17.6], [9.178, -0.213, 19.887], [3.191, 7.034, 17.901], [4.848, 4.562, 16.259], [2.816, 8.691, 21.852], [3.248, 4.924, 17.677], [5.034, 1.808, 19.117], [7.739, -0.06, 23.663], [0.887, 5.413, 18.628], [8.217, -0.171, 18.042], [5.578, 3.586, 17.96], [2.489, 6.938, 23.665], [2.815, 1.693, 21.851], [3.89, 5.941, 15.103], [8.066, 8.692, 21.852], [2.903, 1.352, 15.645], [2.49, 3.441, 23.666], [1.223, 0.069, 19.448], [9.18, -0.058, 22.139], [0.998, 2.177, 16.268], [1.505, 3.978, 17.275], [4.168, 3.484, 20.062], [3.929, -0.058, 22.139], [5.297, -0.054, 23.613], [0.095, 5.196, 21.658], [8.066, 1.693, 21.85], [5.297, 6.945, 23.616], [0.17, 8.753, 19.611], [0.094, 8.695, 21.656], [9.899, 1.896, 14.229], [4.898, 1.158, 15.096], [6.594, 5.191, 23.242], [5.344, 8.695, 21.657], [3.907, 6.513, 19.826], [9.373, 3.418, 20.021], [7.74, 3.441, 23.665], [0.103, 1.752, 19.604], [9.335, 5.572, 15.595], [9.636, 3.95, 16.994], [0.575, 8.78, 16.095], [10.119, 0.036, 12.117], [7.448, 2.759, 12.763], [6.343, 2.034, 14.304], [3.082, 3.474, 15.629], [9.1, 6.317, 17.503], [3.718, 1.336, 17.607], [9.42, 1.53, 17.986], [1.097, 4.114, 11.701], [7.475, 0.274, 13.764], [9.303, 0.202, 13.898], [2.201, 4.724, 19.953], [5.307, 6.235, 17.556], [7.653, 2.353, 15.677], [2.699, 3.767, 12.806], [7.202, 6.749, 17.508], [9.506, 2.18, 16.17], [6.685, 0.875, 18.579], [0.838, 5.054, 15.543], [9.089, 4.55, 13.961], [9.083, 0.166, 15.98], [5.659, 3.715, 14.636]]}, "run_times": ["melt and quench of 2 cells with the learned potential PET-MAD, 64 runs (168 atoms): 2,368 to 6,025 s each on 4 vCPUs (AMD EPYC, Intel Xeon).", "r²SCAN relaxation, 128 runs (168 atoms): 86 to 1,017 s each on 16 vCPUs (AMD EPYC, Intel Xeon).", "HSE06 single point, 4 runs (168 atoms): 381 to 480 s each on 16 vCPUs (AMD EPYC)."]}